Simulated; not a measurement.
{"formula": "CaFeNiP2", "space_group": "I-4m2", "property": "electric field gradients and quadrupole couplings", "method": {"name": "r²SCAN", "program": "our DFT code", "known_error": "In our tests on 74 crystals, none a known magnet or with a U, 83 quadrupole couplings lay typically 10% from the measured ones, but small ones can be far off, and in four salts with nearly degenerate d orbitals Fe's Mössbauer splittings were mostly 1.6 to 3 times too large."}, "notes": ["The gradients are for atoms at rest. Vzz is the tensor's principal value of largest size. A coupling is the size of eQVzz/h, for the isotope's tabulated quadrupole moment Q (Stone, IAEA, INDC(NDS)-0833, 2021).", "The gradient at Ni is less sure than the known error says. In our repeats of gradients over 0.3 × 10²¹ V/m² that passed our other checks, our DFT code's and VASP's sizes differed by over a quarter at 17 of 48 sites of Ni and 12 of 44 of Ir, against 4% of all others.", "The gradients are those of the magnetic state, whose order, uneven filling of the orbitals or slight distortion can give a site a gradient or an asymmetry that the structure's symmetry forbids. Where it makes a site's atoms differ, the largest is given. An NQR line leaves out the hyperfine field of that order, which would split it.", "The remaining notes are on the crystal's structure and ground state.", "r²SCAN puts the magnetic metals Cr, Fe and Co too low in energy beside many of their compounds, so one that has been made can seem unstable, most of all where that element is among its competing phases.", "r²SCAN can give a metal moments that are too large, or that the real one lacks, and can choose the wrong order."], "caution": "Some of these results are doubtful; see the notes after them.", "values": {"sites": {"Ca": {"Vzz_1e21_V_per_m2": -0.73, "asymmetry": 0.04, "Vzz_axis": "along c", "isotope": "43Ca", "quadrupole_coupling_size_MHz": 0.721, "highest_NQR_line_MHz": 0.154}, "Fe": {"Vzz_1e21_V_per_m2": 2.87, "asymmetry": 0.17}, "Ni": {"Vzz_1e21_V_per_m2": 0.64, "asymmetry": 0.64, "isotope": "61Ni", "quadrupole_coupling_size_MHz": 2.5, "highest_NQR_line_MHz": 1.33}, "P": {"Vzz_1e21_V_per_m2": 6.14, "asymmetry": 0.25}}}, "structure": {"cell": {"a": 3.878, "c": 9.858}, "sites": [["Ca", "2a", 0, 0, 0], ["Fe", "2c", 0, 0.5, 0.25], ["Ni", "2d", 0, 0.5, 0.75], ["P", "4e", 0, 0, 0.3668]], "relaxed_in": "r²SCAN", "starting_structure": "a calculated one from the Open Quantum Materials Database"}, "ground_state": {"method": "r²SCAN", "program": "our DFT code", "energy_above_hull_meV_per_atom": 3, "magnetic_order": "antiferromagnetic"}, "notes_on_the_results": {"notes": ["At Fe, Ni and P, a coarser mesh of k-points may change the gradient by up to a quarter, or by 0.04 × 10²¹ V/m² where it is small."]}, "run_times": {"this_property": ["Our DFT code, r²SCAN single point with electric field gradients, 2 runs (10 atoms, spin-polarised): 39 s (1,344 k-points) and 61 s (2,640 k-points) on 16 vCPUs (AMD EPYC)."]}}